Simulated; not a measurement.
{"formula": "SrZnNiF6", "space_group": "P-31c", "property": "magnetic ordering temperature, exchange couplings and magnons", "method": {"name": "r²SCAN+U (U = 2.4 eV on Ni) fit to collinear orders' energies, with a classical Monte Carlo", "program": "The DFT code and UppASD 6.0.2", "known_error": "On oxides and fluorides with a U it was mostly too low, and came within a quarter of the measured ordering temperature for 7 of 9 in our first test but only 1 of 11 in a second, where it gave 0.1 to 2 times the measured one, and it was far too high for a ferromagnetic iodide."}, "notes": ["These values belong to the calculated collinear order, which may well not be the real one, and another order would have others.", "The couplings are from the energies of collinear orders, with the relaxed crystal held. 10 runs were made, in cells of up to 36 atoms. The k-meshes have 24 to 48 points.", "The remaining notes are on the crystal's structure and ground state.", "In our tests on five chlorides and bromides, the gap in r²SCAN with a U was up to 1.5 eV too narrow. We have tested no fluoride, whose gap may be several eV too narrow.", "r²SCAN+U can choose the wrong magnetic order, or give one to a crystal that really has none."], "caution": "Some of these results are doubtful; see the notes after them.", "values": {"curie_temperature_K": null}, "structure": {"cell": {"a": 5.279, "c": 10.448}, "sites": [["Sr", "2b", 0, 0, 0], ["Zn", "2c", "1/3", "2/3", 0.25], ["Ni", "2d", "2/3", "1/3", 0.25], ["F", "12i", 0.0031, 0.3658, 0.6434]], "relaxed_in": "r²SCAN+U (U = 2.4 eV on Ni)", "starting_structure": "a calculated one from the Alexandria database"}, "ground_state": {"method": "r²SCAN+U", "program": "dft", "energy_above_hull_meV_per_atom": 13, "magnetic_order": "ferromagnetic", "kind_of_order_is_decided_in_this_method": false}, "notes_on_the_results": {"notes": ["They are fitted to E = −Σ J e·e over pairs of unit vectors, so a positive J favours parallel spins. There are 3 couplings, out to 8.0 Å, which take in those of longer bonds. The fit misses the energies by 0.00 meV per spin, where those energies span 0.05 meV per spin. The spins are Ni 2.0 μB, by the orders' net moments. One of the orders lies 0.05 meV per spin below the calculated order.", "No coupling reaches 0.01 meV, so its spins are as good as free, and there are no values.", "The remaining notes are on the crystal's structure and ground state.", "The magnetic order is undecided, since the lowest states are too close to rank with confidence.", "The gap depends on the order: in r²SCAN+U and on the same k-points, another state, with opposed spins and no net moment, has a gap that is 0.05 eV wider."]}, "run_times": {"this_property": ["r²SCAN+U single point, 2 runs (18 atoms, 48 k-points, spin-polarised): 15 to 28 s each on 4 vCPUs (AMD EPYC).", "r²SCAN+U single point, 8 runs (36 atoms, spin-polarised): from 12 s (48 k-points) to 27 s (24 k-points) on 16 vCPUs (AMD EPYC), summing to 2.2 min.", "Together these used 38 vCPU-minutes."]}}